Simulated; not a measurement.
{"material": "amorphous SiO₂/largely crystalline HfO₂ with an oxide layer of 75% Lu and 25% W", "family": "dipole layers between amorphous silica and largely crystalline hafnia", "design": {"dopant": "W", "codopant": "Lu", "share": 75}, "added_cations_1e14_per_cm2": {"Lu": 5.44, "W": 1.81}, "method": "Learned potentials made this structure. NEP89 quenched the two films, and PET-MAD relaxed them, and then, with every mass set to 25 u, melted the middle of the stack at 5000 K, held it at 3200 K for 4.5 ps, cooled it to 1400 K in 9 ps and then to 100 K, and relaxed it. r²SCAN at 500 eV (PAW, Γ point, dipole correction) then relaxed it for up to 12 steps, towards 0.12 eV/Å. Atoms tagged 0 stayed where the potentials put them, and those tagged 2 moved as one body. The undoped stacks' and crystalline oxides' values were calculated beforehand in the DFT code, with the same PAW files. A threshold shift is the vacuum step of a blank, which is the same stack with a layer of HfO₂, less this stack's.", "check_against_measurements": "This method missed its check: for six elements, differences between mean shifts were 0.32 V off, where 0.25 was allowed and predicting no change gives 0.44. That supports a large change's direction, and not its size. The other quantities are unchecked. No measured shift was compared for Lu. No measured shift was compared for W.", "limits": "There is no silicon channel, gate metal or fixed charge, and the layer was put at the interface by hand. The potentials have no explicit long-range electrostatics. PET-MAD's energies favour large dipoles more than r²SCAN's do, so it probably exaggerates differences between layers. The slab's free faces can set its gap. The melt's height is fixed by an assumed volume for each oxide, which the added thickness mostly repeats.", "note": "This is one small glass. Its step scatters from glass to glass by 0.6 to 1.2 V, depending on the layer, so only the mean of many is a prediction. A state's shares are as the DFT code divides it among the atoms, and another division would give other shares.", "zero_of_the_shifts": "The blank only adds HfO₂ to HfO₂, which should shift nothing, yet its vacuum step lies 0.26 ± 0.05 V from that of the stack with no layer, for an unknown cause. So the zero of these shifts is unsure by about that much, and those from the blank were mostly more negative than the measured ones. This layer's mean shift is negative from the blank and positive from the stack with no layer, so the calculation doesn't show which way it moves a threshold.", "threshold_shift_of_all_cells_V": {"mean": -0.104, "standard_error": 0.07, "cells": 127, "mean_from_the_stack_with_no_layer": 0.164}, "r2SCAN": {"vacuum_step_hafnia_less_silica_eV": -0.942, "slab_gap_eV": 2.373, "highest_filled_state_shares": {"Si": 0.0, "O": 0.96, "Hf": 0.04, "Lu": 0.0, "W": 0.0}, "lowest_empty_state_shares": {"Si": 0.0, "O": 0.39, "Hf": 0.07, "Lu": 0.0, "W": 0.54}, "threshold_shift_V": -1.46, "largest_force_left_eV_per_angstrom": 0.103, "dopants": {"Lu": {"effective_coordination_number": 5.19, "oxygen_bond_angstrom": 2.181, "share_of_its_oxygens_on_Si": 0.54, "share_of_its_oxygens_on_Hf": 0.54}, "W": {"effective_coordination_number": 4.36, "oxygen_bond_angstrom": 1.826, "share_of_its_oxygens_on_Si": 0.0, "share_of_its_oxygens_on_Hf": 0.78}}, "Si_O_Si_bridges": 39, "oxygens_on_one_Si": 18, "O_O_bonds": 0}, "structure_from_the_learned_potentials": {"cell_angstrom": [10.5, 10.5, 29.0], "elements": "Si O O O O O Si Si Si O O Si O O O O Si O Si O O Si Si O O O Si O O Si O O Si Si O Si O Si O O Si Si Si O O O O O Si O O O O O O O O O Si O O O Si O Si O Si O O O Si O Hf Hf Hf O O O O O O O O O O O O Hf Hf Hf O O Hf Hf Hf O Hf Hf O Hf Hf O O O O O Hf O O O Hf Hf O Hf O O O Hf O Hf O O O O O O O O Hf O O O O O O Hf Hf Hf O Hf O O O O Lu O O O O W Lu Lu O Lu Lu O W O O O O Lu O O O O O", "tags": "11100010111010010101100000010100011110001100100101010010101101101001010122221122211221111112112221212121112211112111221221111222221221212221112211111111111111111111111", "positions_angstrom": [[7.861, 4.738, 10.782], [10.26, 2.671, 10.683], [4.712, 7.892, 12.094], [1.648, 9.165, 5.392], [3.771, 7.743, 5.014], [7.476, 1.032, 5.655], [9.632, 5.802, 14.779], [8.667, 5.42, 8.068], [2.026, 8.224, 18.895], [10.236, 2.219, 13.304], [6.982, 3.644, 9.964], [5.131, 8.196, 5.801], [3.184, 9.883, 11.203], [7.151, 5.95, 7.948], [3.136, 3.356, 6.957], [1.097, 7.159, 18.119], [9.757, 3.975, 6.046], [0.942, 4.578, 11.756], [4.71, 3.02, 6.929], [4.774, 3.311, 11.307], [1.736, 4.116, 9.29], [0.182, 9.459, 6.008], [2.316, 7.725, 5.71], [6.136, 0.165, 7.677], [9.752, 8.157, 5.67], [8.655, 4.036, 7.234], [6.038, 0.501, 6.117], [5.328, 9.182, 9.827], [9.465, 2.635, 5.24], [1.249, 3.392, 10.689], [4.958, 1.707, 5.991], [1.26, 6.576, 5.291], [10.224, 6.617, 5.855], [4.091, 8.67, 10.706], [5.102, 5.899, 13.522], [5.567, 2.871, 10.004], [8.56, 4.852, 17.937], [5.891, 5.716, 6.959], [1.317, 1.88, 8.259], [0.708, 3.971, 6.763], [6.138, 10.464, 9.288], [3.834, 6.912, 13.197], [0.189, 0.71, 8.417], [9.818, 6.382, 7.427], [7.792, 8.86, 12.266], [0.458, 9.828, 7.584], [9.933, 0.17, 5.292], [5.514, 1.209, 10.177], [9.016, 1.282, 6.008], [0.406, 6.242, 13.833], [6.062, 6.858, 5.785], [0.111, 0.189, 9.913], [9.345, 1.273, 7.629], [4.539, 5.926, 7.851], [3.462, 7.561, 9.7], [2.402, 7.455, 7.32], [8.94, 5.251, 9.67], [9.585, 5.311, 5.117], [1.081, 6.073, 12.282], [2.68, 6.247, 12.346], [4.741, 8.423, 7.372], [4.382, 10.294, 15.602], [9.322, 2.525, 12.011], [5.104, 2.772, 8.473], [7.41, 10.424, 11.745], [5.697, 9.625, 5.294], [1.774, 3.389, 7.828], [2.234, 2.217, 11.187], [5.662, 4.224, 6.359], [7.095, 6.002, 11.438], [3.788, 7.325, 8.127], [7.523, 10.269, 10.105], [4.491, 4.645, 23.546], [7.991, 9.898, 23.564], [6.241, 1.981, 22.45], [7.991, 0.866, 22.172], [6.345, 0.492, 17.23], [1.512, 4.499, 18.141], [6.243, 8.603, 23.934], [4.492, 3.392, 21.961], [7.995, 8.647, 21.979], [6.368, 4.557, 19.969], [6.312, 7.332, 20.287], [6.239, 5.792, 23.979], [6.238, 0.546, 23.986], [4.206, 2.782, 17.917], [9.557, 7.442, 20.247], [6.687, 7.191, 12.941], [0.156, 0.478, 17.836], [4.615, 6.976, 19.255], [6.103, 1.914, 20.114], [4.491, 0.865, 22.164], [7.321, 6.889, 16.399], [8.314, 3.402, 16.437], [4.491, 9.899, 23.561], [0.991, 0.866, 22.165], [0.991, 4.646, 23.552], [8.223, 3.857, 19.85], [4.494, 8.644, 21.978], [4.693, 3.466, 19.887], [7.99, 4.645, 23.55], [1.095, 1.96, 18.421], [2.741, 0.549, 23.982], [3.455, 8.312, 18.048], [8.688, 10.418, 18.845], [1.092, 0.229, 16.0], [2.743, 7.235, 22.459], [9.738, 3.353, 23.925], [9.674, 2.328, 20.319], [5.647, 7.136, 17.503], [0.912, 3.31, 19.874], [9.86, 6.382, 18.519], [9.744, 8.605, 23.935], [7.893, 8.529, 19.88], [2.308, 2.9, 15.996], [8.386, 6.536, 13.893], [7.992, 6.12, 22.166], [9.74, 1.984, 22.454], [6.918, 2.578, 15.278], [9.743, 7.236, 22.46], [2.743, 5.794, 23.979], [3.883, 5.044, 16.12], [8.385, 1.194, 11.988], [2.769, 7.493, 20.196], [3.941, 5.132, 18.919], [2.742, 3.353, 23.917], [0.987, 3.393, 21.968], [9.742, 0.548, 23.986], [2.741, 1.982, 22.448], [7.991, 3.393, 21.964], [3.286, 7.672, 14.458], [9.741, 5.793, 23.98], [0.993, 6.118, 22.165], [8.24, 7.664, 18.087], [0.992, 8.644, 21.978], [2.938, 1.081, 15.212], [0.991, 9.9, 23.56], [6.242, 7.236, 22.458], [6.24, 3.351, 23.919], [10.024, 0.749, 14.644], [10.023, 4.877, 19.94], [6.916, 5.048, 15.875], [4.493, 6.118, 22.161], [2.741, 8.606, 23.932], [1.268, 0.282, 11.589], [4.494, 2.175, 14.262], [0.339, 7.275, 11.539], [9.482, 1.689, 16.457], [8.473, 3.912, 12.063], [3.004, 3.975, 17.258], [4.361, 8.275, 16.098], [9.728, 8.185, 12.995], [7.79, 2.505, 18.34], [4.149, 1.453, 12.152], [5.374, 4.08, 14.766], [8.342, 10.313, 14.711], [7.013, 0.8, 18.8], [9.552, 4.259, 15.106], [0.191, 9.918, 13.232], [2.8, 2.7, 20.348], [6.068, 0.256, 12.638], [6.346, 0.582, 14.865], [1.22, 9.62, 18.865], [6.347, 9.91, 19.751], [6.339, 7.966, 14.976], [9.492, 6.684, 16.136], [2.449, 0.779, 13.428]]}, "structure_after_r2SCAN": {"cell_angstrom": [10.5, 10.5, 29.0], "elements": "Si O O O O O Si Si Si O O Si O O O O Si O Si O O Si Si O O O Si O O Si O O Si Si O Si O Si O O Si Si Si O O O O O Si O O O O O O O O O Si O O O Si O Si O Si O O O Si O Hf Hf Hf O O O O O O O O O O O O Hf Hf Hf O O Hf Hf Hf O Hf Hf O Hf Hf O O O O O Hf O O O Hf Hf O Hf O O O Hf O Hf O O O O O O O O Hf O O O O O O Hf Hf Hf O Hf O O O O Lu O O O O W Lu Lu O Lu Lu O W O O O O Lu O O O O O", "tags": "11100010111010010101100000010100011110001100100101010010101101101001010122221122211221111112112221212121112211112111221221111222221221212221112211111111111111111111111", "positions_angstrom": [[7.995, 4.702, 10.749], [10.509, 2.663, 10.668], [4.985, 7.953, 11.994], [1.648, 9.165, 5.392], [3.771, 7.743, 5.014], [7.476, 1.032, 5.655], [10.121, 6.157, 14.528], [8.667, 5.42, 8.068], [2.561, 8.558, 18.667], [10.496, 2.236, 13.256], [7.126, 3.633, 9.872], [5.131, 8.196, 5.801], [3.426, 9.951, 11.124], [7.151, 5.95, 7.948], [3.136, 3.356, 6.957], [1.564, 7.543, 17.9], [9.757, 3.975, 6.046], [1.194, 4.564, 11.782], [4.71, 3.02, 6.929], [5.025, 3.356, 11.331], [1.836, 4.156, 9.254], [0.182, 9.459, 6.008], [2.316, 7.725, 5.71], [6.136, 0.165, 7.677], [9.752, 8.157, 5.67], [8.655, 4.036, 7.234], [6.038, 0.501, 6.117], [5.577, 9.17, 9.796], [9.465, 2.635, 5.24], [1.472, 3.423, 10.672], [4.958, 1.707, 5.991], [1.26, 6.576, 5.291], [10.224, 6.617, 5.855], [4.313, 8.708, 10.656], [5.472, 5.988, 13.411], [5.695, 2.899, 9.961], [8.778, 5.432, 17.602], [5.891, 5.716, 6.959], [1.317, 1.88, 8.259], [0.708, 3.971, 6.763], [6.272, 10.507, 9.259], [4.177, 6.915, 13.055], [0.189, 0.71, 8.417], [9.818, 6.382, 7.427], [8.038, 8.916, 12.026], [0.458, 9.828, 7.584], [9.933, 0.17, 5.292], [5.632, 1.236, 10.149], [9.016, 1.282, 6.008], [0.876, 6.558, 13.544], [6.062, 6.858, 5.785], [0.186, 0.153, 9.918], [9.345, 1.273, 7.629], [4.539, 5.926, 7.851], [3.579, 7.625, 9.7], [2.402, 7.455, 7.32], [9.054, 5.242, 9.637], [9.585, 5.311, 5.117], [1.538, 6.097, 12.068], [3.138, 6.09, 12.186], [4.741, 8.423, 7.372], [4.779, 10.298, 15.478], [9.556, 2.526, 11.984], [5.104, 2.772, 8.473], [7.645, 10.477, 11.62], [5.697, 9.625, 5.294], [1.774, 3.389, 7.828], [2.52, 2.277, 11.082], [5.662, 4.224, 6.359], [7.287, 5.982, 11.405], [3.788, 7.325, 8.127], [7.714, 10.43, 9.973], [4.915, 5.245, 23.255], [8.415, 10.497, 23.273], [6.664, 2.58, 22.158], [8.415, 1.465, 21.881], [6.768, 0.949, 17.074], [1.81, 4.806, 17.722], [6.666, 9.203, 23.643], [4.916, 3.992, 21.67], [8.418, 9.246, 21.688], [6.593, 5.223, 19.599], [6.739, 7.911, 20.007], [6.662, 6.392, 23.688], [6.661, 1.146, 23.694], [4.604, 3.034, 17.7], [9.991, 7.965, 19.945], [7.047, 7.289, 12.88], [0.63, 0.806, 17.684], [5.101, 7.121, 19.112], [6.732, 2.598, 19.867], [4.915, 1.464, 21.873], [7.751, 6.949, 16.338], [8.778, 3.656, 16.055], [4.914, 10.499, 23.27], [1.414, 1.466, 21.874], [1.414, 5.246, 23.261], [8.476, 4.398, 19.537], [4.917, 9.244, 21.687], [5.03, 3.857, 19.586], [8.413, 5.244, 23.259], [1.548, 2.319, 18.238], [3.164, 1.149, 23.691], [4.001, 8.515, 17.852], [9.176, 10.881, 18.597], [1.467, 0.306, 15.877], [3.166, 7.834, 22.168], [10.161, 3.953, 23.634], [10.028, 2.858, 20.023], [6.057, 7.157, 17.336], [1.262, 3.788, 19.574], [10.272, 6.872, 18.22], [10.168, 9.205, 23.644], [8.334, 9.033, 19.595], [2.683, 2.945, 15.795], [8.909, 6.759, 13.524], [8.415, 6.72, 21.875], [10.164, 2.583, 22.162], [7.45, 2.721, 14.907], [10.166, 7.836, 22.169], [3.166, 6.393, 23.688], [4.242, 5.13, 15.806], [8.664, 1.178, 11.941], [3.244, 7.828, 19.986], [4.152, 5.392, 18.634], [3.166, 3.953, 23.626], [1.41, 3.992, 21.677], [10.166, 1.148, 23.695], [3.165, 2.582, 22.157], [8.414, 3.993, 21.673], [3.576, 7.697, 14.276], [10.164, 6.393, 23.689], [1.416, 6.717, 21.874], [8.634, 8.142, 17.805], [1.415, 9.243, 21.687], [3.303, 1.083, 15.131], [1.414, 10.5, 23.269], [6.665, 7.835, 22.167], [6.663, 3.951, 23.628], [10.359, 0.702, 14.535], [10.332, 5.342, 19.571], [7.35, 5.183, 15.478], [4.916, 6.718, 21.87], [3.165, 9.205, 23.641], [1.522, 0.398, 11.49], [4.877, 2.171, 14.196], [0.931, 7.197, 11.096], [9.953, 1.932, 16.221], [8.635, 3.861, 12.001], [3.328, 4.135, 16.974], [4.769, 8.246, 15.873], [10.094, 8.204, 12.285], [8.258, 3.025, 18.004], [4.421, 1.463, 12.122], [5.794, 4.125, 14.482], [8.639, 10.412, 14.718], [7.538, 1.314, 18.584], [10.08, 4.61, 14.885], [0.43, 9.882, 13.035], [3.175, 3.162, 20.08], [6.335, 0.285, 12.547], [6.692, 0.715, 14.765], [1.81, 9.988, 18.652], [6.85, 10.549, 19.635], [6.749, 7.982, 14.825], [9.925, 7.046, 15.865], [2.719, 0.831, 13.365]]}, "run_times": ["melt and quench of 2 cells with the learned potential PET-MAD, 64 runs (167 atoms): 3,317 to 6,830 s each on 4 vCPUs (AMD EPYC).", "r²SCAN relaxation, 128 runs (167 atoms): 148 to 882 s each on 16 vCPUs (AMD EPYC, Intel Xeon).", "HSE06 single point, 4 runs (167 atoms): 535 to 853 s each on 16 vCPUs (AMD EPYC, Intel Xeon)."]}